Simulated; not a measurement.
{"material": "amorphous SiO₂/largely crystalline HfO₂ with an oxide layer of 75% Mg and 25% Sc", "family": "dipole layers between amorphous silica and largely crystalline hafnia", "design": {"dopant": "Mg", "codopant": "Sc", "share": 25}, "added_cations_1e14_per_cm2": {"Mg": 5.44, "Sc": 1.81}, "method": "Learned potentials made this structure. NEP89 quenched the two films, and PET-MAD relaxed them, and then, with every mass set to 25 u, melted the middle of the stack at 5000 K, held it at 3200 K for 4.5 ps, cooled it to 1400 K in 9 ps and then to 100 K, and relaxed it. r²SCAN at 500 eV (PAW, Γ point, dipole correction) then relaxed it for up to 12 steps, towards 0.12 eV/Å. Atoms tagged 0 stayed where the potentials put them, and those tagged 2 moved as one body. The undoped stacks' and crystalline oxides' values were calculated beforehand in the DFT code, with the same PAW files. A threshold shift is the vacuum step of a blank, which is the same stack with a layer of HfO₂, less this stack's.", "check_against_measurements": "This method missed its check: for six elements, differences between mean shifts were 0.32 V off, where 0.25 was allowed and predicting no change gives 0.44. That supports a large change's direction, and not its size. The other quantities are unchecked. Measured with Sc alone, in other stacks: −0.05 V for a whole film of its oxide, with fixed charge taken out (Adachi et al., ECS Transactions 11(4), 157, 2007).", "limits": "There is no silicon channel, gate metal or fixed charge, and the layer was put at the interface by hand. The potentials have no explicit long-range electrostatics. PET-MAD's energies favour large dipoles more than r²SCAN's do, so it probably exaggerates differences between layers. The slab's free faces can set its gap. The melt's height is fixed by an assumed volume for each oxide, which the added thickness mostly repeats.", "note": "This is one small glass. Its step scatters from glass to glass by 0.6 to 1.2 V, depending on the layer, so only the mean of many is a prediction. A state's shares are as the DFT code divides it among the atoms, and another division would give other shares.", "zero_of_the_shifts": "The blank only adds HfO₂ to HfO₂, which should shift nothing, yet its vacuum step lies 0.26 ± 0.05 V from that of the stack with no layer, for an unknown cause. So the zero of these shifts is unsure by about that much, and those from the blank were mostly more negative than the measured ones.", "threshold_shift_of_all_cells_V": {"mean": -0.385, "standard_error": 0.079, "cells": 128, "mean_from_the_stack_with_no_layer": -0.121}, "r2SCAN": {"vacuum_step_hafnia_less_silica_eV": -0.872, "slab_gap_eV": 4.035, "highest_filled_state_shares": {"O": 0.94, "Si": 0.04, "Hf": 0.0, "Mg": 0.02, "Sc": 0.0}, "lowest_empty_state_shares": {"O": 0.4, "Si": 0.0, "Hf": 0.59, "Mg": 0.0, "Sc": 0.0}, "threshold_shift_V": -0.747, "largest_force_left_eV_per_angstrom": 0.109, "dopants": {"Mg": {"effective_coordination_number": 4.02, "oxygen_bond_angstrom": 2.024, "share_of_its_oxygens_on_Si": 0.64, "share_of_its_oxygens_on_Hf": 0.5}, "Sc": {"effective_coordination_number": 3.87, "oxygen_bond_angstrom": 1.992, "share_of_its_oxygens_on_Si": 0.57, "share_of_its_oxygens_on_Hf": 0.43}}, "Si_O_Si_bridges": 41, "oxygens_on_one_Si": 14, "O_O_bonds": 0}, "structure_from_the_learned_potentials": {"cell_angstrom": [10.5, 10.5, 29.0], "elements": "O O O O O O Si Si O Si Si O Si Si O O O Si O O O O O Si O Si O O O O O O Si O O Si Si Si O Si O O O O Si O O O Si O O Si Si Si O Si O O O Si O Si O O O Si O O O Si O O O Hf O Hf O O Hf O O O O O Hf Hf O O O O O O Hf O Hf O O O O Hf O O O O O O Hf Hf Hf Hf O O Hf O O O Hf Hf O O O Hf O O O Hf Hf Hf O Hf O O O Hf Hf O O Hf O O O O O Hf O Mg Mg Mg Mg O Sc O Sc Mg O O O O O O Mg", "tags": "01001011010111000000111110000110010111011001010100001110001000111111111121122112221212221211211211112221111212112222212221212222212112111211211111111111111111111", "positions_angstrom": [[6.141, 8.973, 7.747], [9.735, 4.983, 11.759], [9.391, 1.949, 9.507], [10.166, 5.298, 6.701], [2.843, 8.325, 11.457], [6.963, 2.756, 8.86], [8.311, 3.149, 9.665], [10.466, 9.577, 14.869], [1.742, 6.793, 5.929], [4.318, 8.595, 10.858], [8.683, 5.002, 7.307], [8.828, 0.421, 11.543], [8.898, 3.853, 12.462], [3.131, 9.441, 14.73], [5.403, 3.307, 6.902], [3.148, 7.397, 8.106], [1.824, 9.548, 8.43], [3.17, 6.574, 6.701], [3.683, 3.306, 8.88], [4.172, 9.455, 9.496], [4.987, 7.188, 10.596], [9.664, 2.516, 13.066], [5.409, 4.407, 14.151], [3.533, 2.79, 10.451], [5.133, 9.572, 11.858], [0.199, 6.823, 6.451], [8.494, 9.266, 7.023], [4.538, 7.1, 5.973], [6.724, 8.22, 5.452], [4.137, 1.442, 11.206], [5.615, 1.046, 13.519], [7.877, 6.436, 7.086], [0.592, 8.653, 9.017], [1.981, 3.055, 10.906], [10.077, 9.801, 9.501], [9.032, 0.407, 9.954], [1.661, 7.22, 11.509], [6.622, 0.489, 14.75], [7.638, 0.006, 9.261], [6.797, 4.984, 14.764], [6.445, 9.537, 15.411], [3.407, 5.007, 6.953], [8.854, 4.558, 8.881], [2.196, 5.744, 11.111], [5.357, 8.448, 6.39], [7.879, 4.416, 13.62], [4.016, 9.436, 6.732], [3.601, 10.082, 16.108], [8.147, 7.855, 6.241], [7.968, 3.675, 6.622], [6.979, 1.038, 6.914], [7.304, 10.127, 7.735], [4.514, 0.429, 12.486], [6.164, 6.306, 9.907], [7.463, 7.155, 9.536], [4.506, 4.257, 7.868], [0.11, 7.644, 7.853], [5.345, 5.358, 8.782], [6.9, 4.21, 16.163], [3.329, 9.028, 8.181], [9.567, 7.525, 5.473], [6.842, 2.643, 7.25], [7.933, 3.168, 11.26], [10.45, 10.476, 13.515], [3.66, 7.904, 14.65], [9.259, 0.927, 12.997], [4.072, 3.995, 11.489], [9.881, 8.062, 14.991], [6.766, 5.361, 11.073], [2.409, 4.348, 11.864], [0.633, 7.657, 10.31], [3.287, 10.478, 13.458], [10.342, 3.689, 23.546], [3.349, 9.5, 18.039], [10.248, 5.447, 19.799], [10.341, 10.379, 22.021], [5.091, 9.261, 21.734], [5.101, 5.505, 17.903], [5.084, 6.882, 19.376], [5.09, 6.539, 21.534], [5.092, 4.009, 21.724], [6.839, 3.69, 23.544], [10.292, 0.185, 19.86], [8.591, 9.264, 21.728], [5.104, 1.575, 19.443], [6.841, 5.128, 22.014], [10.343, 6.495, 23.486], [10.339, 1.246, 23.498], [5.197, 2.971, 17.872], [1.59, 9.259, 21.729], [10.335, 7.988, 19.589], [3.399, 5.458, 19.884], [1.59, 7.787, 23.118], [1.492, 8.157, 17.699], [3.499, 4.246, 18.114], [8.592, 4.014, 21.732], [6.845, 8.013, 19.582], [5.131, 0.176, 18.062], [1.629, 5.136, 18.058], [6.819, 9.489, 18.165], [5.098, 1.288, 21.537], [8.591, 6.542, 21.532], [3.338, 8.935, 23.548], [6.863, 0.181, 19.902], [3.332, 7.943, 19.455], [8.496, 3.026, 17.911], [6.842, 4.191, 18.21], [1.591, 2.54, 23.123], [8.631, 6.862, 19.405], [5.09, 7.788, 23.121], [0.458, 5.477, 15.748], [8.117, 0.63, 14.084], [10.343, 5.126, 22.015], [3.341, 6.492, 23.49], [1.595, 6.536, 21.532], [10.339, 8.936, 23.545], [3.341, 10.373, 22.02], [10.362, 9.49, 18.103], [6.84, 6.496, 23.489], [6.841, 8.937, 23.547], [8.592, 1.294, 21.537], [1.578, 1.463, 19.505], [1.593, 4.007, 21.728], [5.186, 8.177, 17.619], [3.342, 3.687, 23.545], [3.342, 5.125, 22.015], [8.59, 7.792, 23.116], [5.092, 2.542, 23.119], [3.343, 1.245, 23.489], [8.587, 1.655, 19.475], [1.587, 1.287, 21.54], [6.906, 5.47, 19.831], [6.831, 2.723, 19.744], [6.841, 10.379, 22.022], [10.225, 4.27, 17.797], [8.465, 0.356, 17.961], [6.681, 1.643, 15.851], [8.591, 2.541, 23.123], [3.358, 0.162, 19.887], [0.047, 2.732, 19.241], [6.845, 1.247, 23.497], [10.047, 10.408, 16.163], [3.195, 2.677, 19.36], [1.562, 6.774, 19.345], [8.58, 8.276, 17.686], [5.192, 3.017, 15.78], [8.646, 7.018, 16.096], [5.848, 4.236, 12.269], [8.825, 1.641, 16.347], [1.536, 9.158, 14.902], [1.263, 7.055, 14.82], [1.602, 0.205, 17.982], [1.448, 3.796, 15.23], [5.442, 7.863, 15.564], [0.03, 2.898, 16.323], [8.634, 5.643, 17.705], [6.956, 6.568, 15.09], [3.2, 3.626, 16.199], [2.027, 4.247, 13.388], [0.997, 7.157, 12.939], [8.719, 6.091, 10.538]]}, "structure_after_r2SCAN": {"cell_angstrom": [10.5, 10.5, 29.0], "elements": "O O O O O O Si Si O Si Si O Si Si O O O Si O O O O O Si O Si O O O O O O Si O O Si Si Si O Si O O O O Si O O O Si O O Si Si Si O Si O O O Si O Si O O O Si O O O Si O O O Hf O Hf O O Hf O O O O O Hf Hf O O O O O O Hf O Hf O O O O Hf O O O O O O Hf Hf Hf Hf O O Hf O O O Hf Hf O O O Hf O O O Hf Hf Hf O Hf O O O Hf Hf O O Hf O O O O O Hf O Mg Mg Mg Mg O Sc O Sc Mg O O O O O O Mg", "tags": "01001011010111000000111110000110010111011001010100001110001000111111111121122112221212221211211211112221111212112222212221212222212112111211211111111111111111111", "positions_angstrom": [[6.141, 8.973, 7.747], [9.82, 5.142, 11.586], [9.391, 1.949, 9.507], [10.166, 5.298, 6.701], [2.901, 8.365, 11.503], [6.963, 2.756, 8.86], [8.316, 3.163, 9.663], [10.637, 9.984, 14.769], [1.742, 6.793, 5.929], [4.357, 8.623, 10.865], [8.683, 5.002, 7.307], [8.799, 0.515, 11.544], [8.989, 4.069, 12.371], [3.281, 9.822, 14.668], [5.403, 3.307, 6.902], [3.148, 7.397, 8.106], [1.824, 9.548, 8.43], [3.17, 6.574, 6.701], [3.683, 3.306, 8.88], [4.172, 9.455, 9.496], [4.992, 7.203, 10.585], [9.781, 2.743, 12.932], [5.573, 4.81, 14.025], [3.601, 2.814, 10.433], [5.238, 9.608, 11.805], [0.199, 6.823, 6.451], [8.494, 9.266, 7.023], [4.538, 7.1, 5.973], [6.724, 8.22, 5.452], [4.322, 1.489, 11.058], [5.847, 1.176, 13.324], [7.877, 6.436, 7.086], [0.592, 8.653, 9.017], [2.054, 3.058, 10.903], [10.077, 9.801, 9.501], [9.031, 0.412, 9.957], [1.721, 7.255, 11.521], [6.772, 0.881, 14.686], [7.638, 0.006, 9.261], [6.962, 5.427, 14.606], [6.651, 9.994, 15.512], [3.407, 5.007, 6.953], [8.854, 4.558, 8.881], [2.254, 5.788, 11.081], [5.357, 8.448, 6.39], [8.074, 4.716, 13.567], [4.016, 9.436, 6.732], [3.706, 10.642, 15.96], [8.147, 7.855, 6.241], [7.968, 3.675, 6.622], [6.979, 1.038, 6.914], [7.304, 10.127, 7.735], [4.708, 0.533, 12.357], [6.169, 6.356, 9.86], [7.433, 7.233, 9.442], [4.506, 4.257, 7.868], [0.11, 7.644, 7.853], [5.345, 5.358, 8.782], [7.04, 4.753, 16.053], [3.329, 9.028, 8.181], [9.567, 7.525, 5.473], [6.842, 2.643, 7.25], [7.966, 3.286, 11.258], [10.598, 10.753, 13.346], [3.828, 8.297, 14.699], [9.357, 1.166, 12.902], [4.135, 4.026, 11.462], [10.028, 8.487, 14.928], [6.831, 5.454, 11.02], [2.472, 4.384, 11.813], [0.691, 7.693, 10.323], [3.447, 10.733, 13.316], [10.497, 4.467, 23.413], [3.494, 10.184, 17.938], [10.385, 6.171, 19.649], [10.495, 11.158, 21.887], [5.246, 10.039, 21.6], [5.267, 6.201, 17.748], [5.24, 7.586, 19.249], [5.245, 7.317, 21.401], [5.246, 4.788, 21.591], [6.994, 4.468, 23.41], [10.442, 0.913, 19.729], [8.745, 10.043, 21.594], [5.261, 2.267, 19.309], [6.995, 5.906, 21.881], [10.498, 7.274, 23.352], [10.493, 2.024, 23.364], [5.355, 3.651, 17.767], [1.744, 10.038, 21.596], [10.48, 8.705, 19.467], [3.579, 6.187, 19.752], [1.745, 8.565, 22.984], [1.638, 8.805, 17.571], [3.657, 4.949, 18.004], [8.746, 4.793, 21.598], [6.993, 8.745, 19.456], [5.261, 0.863, 17.916], [1.795, 5.827, 17.971], [6.96, 10.17, 17.995], [5.253, 2.067, 21.403], [8.745, 7.32, 21.398], [3.492, 9.714, 23.414], [7.02, 0.92, 19.736], [3.477, 8.664, 19.348], [8.645, 3.699, 17.773], [7.002, 4.877, 18.1], [1.745, 3.319, 22.989], [8.773, 7.574, 19.267], [5.245, 8.567, 22.987], [0.613, 5.858, 15.732], [8.304, 0.969, 14.099], [10.498, 5.904, 21.881], [3.496, 7.271, 23.356], [1.75, 7.315, 21.398], [10.494, 9.715, 23.411], [3.495, 11.152, 21.886], [10.521, 10.171, 17.992], [6.995, 7.274, 23.355], [6.996, 9.716, 23.413], [8.746, 2.072, 21.403], [1.726, 2.178, 19.37], [1.747, 4.786, 21.594], [5.316, 8.835, 17.532], [3.497, 4.465, 23.411], [3.496, 5.904, 21.881], [8.745, 8.57, 22.983], [5.247, 3.32, 22.985], [3.498, 2.023, 23.356], [8.742, 2.351, 19.327], [1.742, 2.066, 21.406], [7.054, 6.206, 19.699], [6.993, 3.448, 19.624], [6.996, 11.158, 21.888], [10.375, 4.944, 17.646], [8.645, 1.025, 17.801], [6.743, 2.157, 15.642], [8.746, 3.32, 22.99], [3.515, 0.894, 19.759], [0.205, 3.448, 19.127], [7.0, 2.025, 23.363], [10.263, 10.909, 16.006], [3.339, 3.39, 19.234], [1.714, 7.477, 19.218], [8.714, 8.934, 17.561], [5.329, 3.571, 15.726], [8.654, 7.647, 15.991], [5.92, 4.327, 12.203], [8.984, 2.224, 16.197], [1.691, 9.529, 14.782], [1.378, 7.45, 14.837], [1.754, 0.879, 17.866], [1.596, 4.15, 15.203], [5.598, 8.288, 15.56], [0.183, 3.362, 16.31], [8.759, 6.309, 17.565], [7.094, 7.032, 14.877], [3.348, 4.22, 16.136], [2.103, 4.285, 13.328], [1.1, 7.211, 12.973], [8.724, 6.212, 10.434]]}, "run_times": ["melt and quench of 2 cells with the learned potential PET-MAD, 64 runs (161 atoms): 1,972 to 5,791 s each on 4 vCPUs (AMD EPYC, Intel Xeon).", "r²SCAN relaxation, 128 runs (161 atoms): 85 to 767 s each on 16 vCPUs (AMD EPYC, Intel Xeon).", "HSE06 single point, 4 runs (161 atoms): 411 to 1,130 s each on 16 vCPUs (AMD EPYC, Intel Xeon)."]}